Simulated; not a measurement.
{"formula": "BeFeGe2O6", "space_group": "C2/c", "property": "orbital make-up of the electronic states", "method": {"name": "r²SCAN+U (U = 2.5 eV on Fe), with Löwdin's projections of the states", "program": "our DFT code", "known_error": "In our tests on eleven compounds of Cr to Ni, VASP's U, which acts on other orbitals than our DFT code's, gave the d states 1 to 9 points more of the valence edge, in one made the lowest empty state another band's, and moved the d states' centre up by up to 0.4 eV and the anion's p down by up to 0.6 in the five where those were compared, while another choice of orbitals often changes a share by 10 to 60% of itself."}, "notes": ["Our DFT code projects the states on free atoms' orbitals, made orthogonal by Löwdin's method, and our own script averages over energy, so counts and shares are approximate.", "A shell's centre is the mean energy of the middle 80% of its filled states, over all its element's atoms, and its marks are the means around their 10% and 90% points. Its count includes its share of the bonds, so a formally empty shell has one too.", "What a shell has below the lowest energy that is counted, as in the 2s bands of N, O and F, is left out, so its count can be short.", "Energies are from the valence-band top, and states are counted down to −12 eV, or −17 for Ge 4s. A shell may have gaps between its marks, so its centre is a mean and needn't be a level. Weight in a distant band can pull a mark far out, and the centre too.", "The U lowers the filled states of the shell that it acts on and raises the empty ones, so these figures depend on its size.", "The shares of the highest filled and the lowest empty state are means over any states that are degenerate with them. Those within 0.3 eV can differ, since a flatter band nearby can outweigh that state.", "The remaining notes are on the crystal's structure and ground state.", "In our tests on oxides, the gap in r²SCAN with a U missed measured ones by 0.5 eV on average, and was about as often too wide as too narrow.", "r²SCAN+U can choose the wrong magnetic order, or give one to a crystal that really has none."], "caution": "Some of these results are doubtful; see the notes after them.", "values": {"filled_shells": {"Fe 3d": {"electrons_per_atom": 6.2, "centre_eV": -3.26, "lower_mark_eV": -5.9, "upper_mark_eV": -0.3}, "Ge 4s": {"electrons_per_atom": 0.5, "centre_eV": -9.18, "lower_mark_eV": -10.2, "upper_mark_eV": -6.5}, "Ge 4p": {"electrons_per_atom": 1.0, "centre_eV": -5.96, "lower_mark_eV": -7.6, "upper_mark_eV": -3.8}, "O 2p": {"electrons_per_atom": 5.1, "centre_eV": -4.27, "lower_mark_eV": -7.6, "upper_mark_eV": -2.2}}, "shares_within_0.3_eV_of_the_valence_band_top_percent": {"Fe 3d": 90, "O 2p": 8, "the rest": 1}, "shares_within_0.3_eV_of_the_conduction_band_bottom_percent": {"Ge 4s": 30, "O 2p": 12, "Ge 4p": 1, "Fe 3d": 1, "the rest": 56}, "shares_of_the_highest_filled_state_percent": {"Fe 3d": 90, "O 2p": 9, "the rest": 1}, "shares_of_the_lowest_empty_state_percent": {"Ge 4s": 32, "O 2p": 9, "Fe 3d": 1, "the rest": 59}}, "structure": {"cell": {"a": 9.662, "b": 9.492, "c": 5.308, "beta": 112.35}, "sites": [["Be", "4e", 0, 0.1928, 0.25], ["Fe", "4e", 0, 0.8891, 0.25], ["Ge", "8f", 0.1883, 0.4101, 0.6903], ["O", "8f", 0.1001, 0.2548, 0.5493], ["O", "8f", 0.1135, 0.0877, 0.167], ["O", "8f", 0.1385, 0.445, 0.97]], "relaxed_in": "r²SCAN+U (U = 2.5 eV on Fe)", "starting_structure": "a calculated one from the Alexandria database"}, "ground_state": {"method": "r²SCAN+U", "program": "our DFT code", "energy_above_hull_meV_per_atom": 50, "magnetic_order": "antiferromagnetic", "kind_of_order_is_decided_in_this_method": false}, "notes_on_the_results": {"notes": ["The rest of the states lies in shells that aren't named, such as most elements' outer s, or in no orbital, as between the atoms. At the conduction-band bottom it is so large that the named shells are a poor description. Most metals' empty p shells aren't projected on, so their neighbours' counts and shares take in part of that weight.", "The remaining notes are on the crystal's structure and ground state.", "The magnetic order is undecided, since the lowest states are too close to rank with confidence.", "The gap depends on the order: in r²SCAN+U and on the same k-points, another state, with a net moment of 4.0 μB per formula unit, has a gap that is 0.12 eV narrower.", "The electrons with a U may settle in several states, and this is the lowest that a search found in this cell."]}, "run_times": {"this_property": ["Our DFT code, r²SCAN+U single point with density of states (20 atoms, 80 k-points, 972-point k-mesh for the density of states, spin-polarised): 91 s on 16 vCPUs (AMD EPYC)."]}}